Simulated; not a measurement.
{"formula": "ZrIrBi", "space_group": "F-43m", "property": "lattice thermal conductivity", "of": {"temperature_K": 300}, "method": {"name": "the phonons' Boltzmann equation with three-phonon, four-phonon and isotope scattering, and wave-like tunnelling between branches, on forces from r²SCAN", "program": "The DFT code, phono3py 4.13 and FourPhonon 1.3, with our own scripts for the force constants", "known_error": "In our test of r²SCAN near 300 K on 44 crystals that are bonded in three dimensions, it lay typically 13% above single crystals' measured values and 50% above polycrystals', and one in ten was off by a factor of 2."}, "notes": ["The conductivity is a mean over directions, for the perfect lattice as it is at 0 K, whether or not that survives to this temperature.", "The force constants were fitted to the forces in 78 randomly displaced supercells, with Born charges found by perturbation theory with r²SCAN.", "The strongest bonds set the cubic forces' share, which says little of a loosely held atom.", "The carriers' medians are weighted by the heat that each mode carries, and that of the free path needn't be the product of the other two. These medians follow whichever modes still carry the heat, so more scattering can raise them.", "Branches are counted from the lowest at each wavevector.", "The phonons' mesh has 4,913 wavevectors, and a listed mode's share of the heat is that of all its equivalent wavevectors together. The modes nearest Γ also stand for the longer waves that the mesh misses, so their shares, and those of the lowest frequencies, depend on the mesh.", "The grains' walls are taken to scatter every phonon.", "The crystal is taken as perfectly ordered, and any mixing of its elements on one kind of site, as in a solid solution, would usually lower the conductivity, and greatly if their masses differ widely.", "Wavevectors q are in the reciprocal axes of the conventional cell.", "The vibrations are calculated without spin–orbit coupling, which can shift them with such heavy atoms.", "The remaining notes are on the crystal's structure and ground state.", "Without spin–orbit coupling, the gap in r²SCAN of a compound of Pb, Bi or Po can be far wider than the real one, as it is in PbTe and Bi₂Te₃.", "With spin–orbit coupling a gap in r²SCAN is usually too narrow, so it needn't be nearer the real one than the gap without."], "structure": {"cell": {"a": 6.443}, "sites": [["Zr", "4a", 0, 0, 0], ["Ir", "4c", 0.25, 0.25, 0.25], ["Bi", "4b", 0.5, 0.5, 0.5]], "relaxed_in": "r²SCAN", "starting_structure": "a calculated one, made by putting other elements into a structure from the Materials Project or the Crystallography Open Database and relaxing it with the learned potential PET-OMat"}, "values": {"conductivity_W_per_m_K": 13, "isotopically_pure_conductivity_W_per_m_K": 13, "conductivity_in_100_nm_grains_W_per_m_K": 6.5, "frequency_below_which_heat_is_carried_in_100_nm_grains_cm-1": {"50%": 70, "90%": 132}, "percent_of_heat_by_the_lowest_three_branches_in_100_nm_grains": 87, "lattice_thermal_diffusivity_mm2_per_s": 7.0, "isochoric_heat_capacity_MJ_per_m3_K": 1.78, "heat_carriers": {"median_free_path_nm": 72, "median_speed_km_per_s": 2.2, "median_lifetime_ps": 28, "percent_of_heat_capacity_that_carries_half_the_heat": 2.1}, "frequency_below_which_heat_is_carried_cm-1": {"50%": 55, "90%": 103}, "percent_of_heat_by_frequency_cm-1": {"0 to 20": 14, "20 to 40": 21, "40 to 60": 21, "60 to 80": 22, "80 to 100": 12, "100 to 120": 3, "120 to 140": 4, "over 140": 3}, "percent_of_heat_by_branch": {"1": 25, "2": 33, "3": 34, "4": 3, "5": 2, "6": 1, "7 to 9": 2}, "modes_that_carry_the_most_heat": [{"branch": 3, "at": "q = (1/17, 1/17, 1/17)", "equivalent_wavevectors": 8, "frequency_cm-1": 23, "speed_km_per_s": 4.3, "lifetime_ps": 180, "percent_of_heat": 4.8}, {"branch": 1, "at": "q = (1/17, 1/17, 1/17)", "equivalent_wavevectors": 8, "frequency_cm-1": 12, "speed_km_per_s": 2.2, "lifetime_ps": 630, "percent_of_heat": 4.7}, {"branch": 2, "at": "q = (1/17, 1/17, 1/17)", "equivalent_wavevectors": 8, "frequency_cm-1": 12, "speed_km_per_s": 2.2, "lifetime_ps": 630, "percent_of_heat": 4.7}, {"branch": 3, "at": "q = (2/17, 0, 0)", "equivalent_wavevectors": 6, "frequency_cm-1": 26, "speed_km_per_s": 4.3, "lifetime_ps": 190, "percent_of_heat": 3.5}, {"branch": 3, "at": "q = (3/17, 1/17, 1/17)", "equivalent_wavevectors": 24, "frequency_cm-1": 43, "speed_km_per_s": 4.1, "lifetime_ps": 48, "percent_of_heat": 2.5}, {"branch": 3, "at": "q = (2/17, 2/17, 0)", "equivalent_wavevectors": 12, "frequency_cm-1": 37, "speed_km_per_s": 4.1, "lifetime_ps": 73, "percent_of_heat": 2.1}, {"branch": 1, "at": "q = (2/17, 0, 0)", "equivalent_wavevectors": 6, "frequency_cm-1": 14, "speed_km_per_s": 2.2, "lifetime_ps": 290, "percent_of_heat": 1.5}, {"branch": 2, "at": "q = (2/17, 0, 0)", "equivalent_wavevectors": 6, "frequency_cm-1": 14, "speed_km_per_s": 2.2, "lifetime_ps": 290, "percent_of_heat": 1.5}], "heat_capacity_weighted_anharmonic_linewidth_percent_of_frequency": 0.48, "cubic_forces_at_classical_thermal_displacements_percent_of_harmonic": 13, "four_phonon_percent_of_heat_carrying_phonons_scattering": 4, "tunnelling_percent_of_conductivity": 0}, "ground_state": {"method": "r²SCAN", "program": "dft", "energy_above_hull_meV_per_atom": 0, "magnetic_order": "none"}, "notes_on_the_results": {"notes": ["The conductivity would be 5% higher without four-phonon scattering, and 1% lower in the relaxation-time approximation.", "Our own correction for the longest sound waves, which phono3py's mesh samples poorly, gives 10% of the conductivity.", "By the fitted force constants, the lowest optical mode at Γ is 147 cm⁻¹, with 55% of its kinetic energy on Bi and 43% on Ir; and the lowest mode of the waves that double the cell, at L, is 77 cm⁻¹, moving the atoms mostly across the wavevector, with 53% of its kinetic energy on Ir and 43% on Bi. A mode can be low because its atoms are heavy, so these shares needn't show which atom is held most loosely.", "A separate calculation of its harmonic spectrum, by frozen waves, found no imaginary mode at its own wavevectors."]}, "run_times": {"this_property": ["Drawing of randomly displaced supercells: 1 s on 4 vCPUs (Intel Xeon).", "r²SCAN single point, 76 runs: from 14 s (24 atoms, 2×2×2 k-mesh) to 40 s (27 atoms, 16 k-points) on 4 vCPUs (AMD EPYC), summing to 30 min.", "r²SCAN single point, 6 runs (30 atoms): from 14 s (16 k-points) to 30 s (3×3×3 k-mesh) on 16 vCPUs (AMD EPYC), summing to 2.0 min.", "r²SCAN DFPT permittivity and Born charges with their ground state (3 atoms, 8×8×8 k-mesh, further k-points of its own for the field's response): 27 s on 4 vCPUs (AMD EPYC).", "phono3py and FourPhonon, phonon Boltzmann transport with three-phonon scattering and randomly sampled four-phonon processes, after a fit of force constants to given forces (3 atoms, 4,913 three-phonon q-points): 79 s on 16 vCPUs (AMD EPYC).", "Together these used 2.9 vCPU-hours."]}}